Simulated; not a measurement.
{"formula": "Li2PtH6", "space_group": "Fm-3m", "property": "point defect", "of": {"defect": "interstitial Pt"}, "method": {"name": "DD-RSH-CAM supercell at one k-point, with the atoms held where r²SCAN left them after a search in PBEsol, and corrected for its size", "program": "VASP 6.6.1, with our DFT code for the band gap and the permittivities, our DFT code for the search for higher spins, and pydefect 0.10.1 for the correction"}, "notes": ["The remaining notes are on the crystal's structure and ground state.", "The gap in r²SCAN is typically 20 to 30% too narrow, by our tests."], "caution": "Some of these results are doubtful; see the notes after them.", "structure": {"cell": {"a": 6.692}, "sites": [["Li", "8c", 0.25, 0.25, 0.25], ["Pt", "4a", 0, 0, 0], ["H", "24e", 0.2436, 0, 0]], "relaxed_in": "r²SCAN", "starting_structure": "a calculated one from the Materials Project"}, "values": {"host_band_gap_eV": 4.91, "stable_charges": [4, 3, 2, 1, 0, -1, -2], "further_charges_may_be_stable": true, "transition_levels": [{"charges": "+4/+3", "above_valence_band_eV": null, "below_conduction_band_eV": null}, {"charges": "+3/+2", "above_valence_band_eV": null, "below_conduction_band_eV": null}, {"charges": "+2/+1", "above_valence_band_eV": null, "below_conduction_band_eV": null}, {"charges": "+1/0", "above_valence_band_eV": 3.17, "below_conduction_band_eV": 1.74}, {"charges": "0/-1", "above_valence_band_eV": 4.49, "below_conduction_band_eV": 0.42}, {"charges": "-1/-2", "above_valence_band_eV": 4.51, "below_conduction_band_eV": 0.4}]}, "ground_state": {"method": "r²SCAN", "program": "our DFT code", "energy_above_hull_meV_per_atom": 0, "magnetic_order": "none"}, "notes_on_the_results": {"notes": ["Charges from +4 to −2 were calculated, in a supercell of 72 atoms whose images lie 9.5 Å apart. There, at one mean-value k-point, away from Γ, VASP relaxed 16 defect structures with PBEsol, and then, with r²SCAN, the best at each charge that the defect held. A relaxation stops, often at its first step in the second functional, once it is predicted to gain under 4 meV more in the first or 8 meV in the second, and that gain is counted. One that runs out of steps may have up to 50 meV left. The size correction (after Kumagai and Oba) uses a static permittivity of 12.3.", "VASP then ran DD-RSH-CAM on seven of the defect's structures and on the perfect cell, with the atoms held. Those are the states that were stable in r²SCAN or might become so, with any other spin that lay lowest in PBEsol but that neither of the two could hold, and the hybrid hasn't tested any other charge. The valence-band top is the perfect cell's highest level, moved by r²SCAN's step from its k-point to the true top, and the gap of 4.9 eV is DD-RSH-CAM's by our DFT code. These values leave out spin–orbit coupling, which narrows the ground state's gap by 0.06 eV. DD-RSH-CAM's share of exact exchange falls from 100% at short range to 26% at long range, which is the inverse of the crystal's electronic permittivity, and is half way between at 0.4 Å. Where a band edge is made of d levels whose shell isn't full, DD-RSH-CAM's gap can be far too wide: by 1 to 3 eV in the monoxides from MnO to NiO (Liu et al., 2020, J. Phys.: Condens. Matter 32, 015502). In our tests it is 0.7 eV too wide in TiO₂, whose shell is empty, and in LiCoO₂, whose cobalt has no moment, it is 6.5 eV where HSE06 gives 4.2.", "As the Fermi level rises through the gap, the defect's charge goes from +4 to +3, then +2, then +1, then 0, then −1, then −2. (+1/0) lies 3.17 eV above the valence-band top and 1.74 eV below the conduction-band bottom. (0/−1) lies 4.49 eV above the valence-band top and 0.42 eV below the conduction-band bottom. (−1/−2) lies 4.51 eV above the valence-band top and 0.40 eV below the conduction-band bottom.", "At a charge of +4, it has 6 H at 1.67 to 1.70 Å, and 4 H atoms have moved 0.7 to 0.8 Å off their sites. At a charge of +3, with one unpaired electron and 48% of the atoms' spin on one Pt, it has 6 H at 1.71 to 1.79 Å, and 4 H atoms have moved 0.7 to 0.8 Å off their sites. At a charge of +2, it has 6 H at 1.67 to 1.90 Å. At a charge of +1, with one unpaired electron and 51% of the atoms' spin on one Pt, it has 6 H at 1.74 to 1.78 Å. At a charge of 0, it has 6 H at 1.74 to 1.80 Å.", "Where a closed shell's last filled and first empty orbitals lay close in energy and were at least partly localised, our DFT code relaxed it in r²SCAN both without spin and as a triplet. For the charge of +2, where they lay 0.71 eV apart, the triplet lies 0.06 eV higher than the closed shell. So the spin at +2 is unsure in r²SCAN. Our DFT code then ran DD-RSH-CAM on both spins, each held at its own structure in r²SCAN. In DD-RSH-CAM the triplet at +2 is 0.06 eV higher than the closed shell. That is too near for DD-RSH-CAM to settle the spin. No state with opposed spins and no net moment was sought.", "At a charge of +4 and −2 at least one starting structure didn't settle, or rearranged the whole cell, and is left out. Where Pt has a partly filled d or f shell, its levels are less sure, since its structures and spins come from semilocal functionals, and a hybrid too can misplace such a shell.", "No charge more positive than +4 was calculated, though it may reach one, so a level may be missing. Each charge's spin was chosen at a k-point that splits degenerate levels, and in PBEsol unless another came close there or a triplet was run as above, so a higher one may be the true one. Only its likeliest places were calculated, so a lower one may have been missed. Only the nearest neighbours are listed, so longer bonds may be left out.", "The charges +3 and −1 are stable by 0.04 eV at most, which is within this method's error, so they may not all be stable.", "At one or more charges, the potentials at the distant atoms, on which the correction for the supercell's size is aligned, disagree among themselves. So that correction is unusually uncertain there, and the values that it's likeliest to spoil aren't given."], "on_the_method": {"known_error": "This sort of defect wasn't checked systematically, but donors' levels deeper than 0.1 eV were 0.4 eV from measured ones on average, and anion vacancies' 0.2 eV."}}, "run_times": {"this_property": ["Our DFT code, r²SCAN DFPT permittivity and Born charges with their ground state (9 atoms, 5×5×5 k-mesh, further k-points of its own for the field's response): 6 s on 4 vCPUs (AMD EPYC).", "Our DFT code, RPA@r²SCAN dielectric matrix at one q-point with its ground state (9 atoms, 2×2×2 k-mesh, 672 empty bands, 150 eV screening cutoff): 9 s on 4 vCPUs (Intel Xeon).", "Our DFT code, DD-RSH-CAM single point (9 atoms, 4×4×4 k-mesh): 6 s on 16 vCPUs (Intel Xeon).", "Our DFT code, DD-RSH-CAM's screened stand-in single point with band energies (9 atoms, 4×4×4 k-mesh, bands at 2 k-points): 8 s on 16 vCPUs (Intel Xeon).", "Our DFT code, HSE06 single point with band energies (9 atoms, 4×4×4 k-mesh, bands at 2 k-points): 4 s on 16 vCPUs (Intel Xeon).", "Our DFT code, r²SCAN single point with band energies (9 atoms, 6×6×6 k-mesh, bands at 4 k-points): 3 s on 4 vCPUs (AMD EPYC).", "Our DFT code, r²SCAN DFPT Γ-point phonons, permittivity and Born charges with their ground state (9 atoms, 5×5×5 k-mesh, 6×6×6 k-mesh for the field's response in a reduced basis, 10×10×10 k-mesh for the sum of the electric susceptibility): 71 s on 4 vCPUs (Intel Xeon).", "pydefect, finite-size charge corrections, 30 runs: 2 to 3 s each on 4 vCPUs, summing to 77 s.", "Our DFT code, r²SCAN relaxation of a supercell's atoms, to compare its spins, 2 runs (73 atoms, 1 k-point): 73 s (6 steps) and 4.6 min (spin-polarised, 11 steps) on 4 vCPUs (Intel Xeon).", "Our DFT code, DD-RSH-CAM single point of a supercell, to compare its spins, 2 runs (73 atoms, 1 k-point): 79 s and 81 s (spin-polarised) on 4 vCPUs (Intel Xeon).", "Its runs, timed or not, include those on the perfect crystal, and the semilocal search for the defect's structures."]}}